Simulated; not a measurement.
{"series": "Ir adatoms on monolayer WS₂, under strain", "what_changes": "the biaxial strain", "about": "These values are gathered from the members' own records, and the series may have further members that aren't given here. A pair of members is compared in the methods that have both. The methods disagree on it if two put it in opposite orders, each by more than any stated margin, and it's otherwise too close to tell if one is within that margin. Signs are counted likewise. A percentage is null where the mean size is within the margin. Agreement between methods doesn't show that they're right.", "quantities": [{"quantity": "barrier for hopping, in the easiest direction, in eV", "methods_and_checks": ["Plane-wave PAW in the DFT code. Sites and paths were searched on a learned potential that was corrected to each member's first method, and were converged in every semilocal one, while any hybrid's values are single points. A barrier for hopping is the highest saddle on the lowest route that was found from the adatom's lowest site to a copy of it, less that site's energy. On flat faces, mostly of metals, r²SCAN+rVV10's barriers have a median error of 26% against 87 measurements, which misses our mark of 20%. Only 9 of them weren't on metals."], "members": [{"member": "no strain", "r²SCAN+rVV10": 1.061, "rev-vdW-DF2": 1.095, "PBEsol": 1.417, "HSE06": 0.934}, {"member": "3% of biaxial tension", "r²SCAN+rVV10": 1.18, "rev-vdW-DF2": 1.216, "PBEsol": 1.538, "HSE06": 1.052}], "agreement": {"margin": 0.02, "all methods": {"on_each_member's_sign": {"agree": 2, "disagree": 0}, "on_each_pair's_order": {"agree": 1, "disagree": 0}}, "rev-vdW-DF2 against r²SCAN+rVV10": {"on_each_member's_sign": {"agree": 2, "disagree": 0}, "on_each_pair's_order": {"agree": 1, "disagree": 0}, "mean_difference": 0.035, "mean_absolute_difference_as_percent_of_the_mean_size": 3.1, "mean_absolute_difference_in_changes_between_members_as_percent_of_their_mean_size": 1.7}, "PBEsol against r²SCAN+rVV10": {"on_each_member's_sign": {"agree": 2, "disagree": 0}, "on_each_pair's_order": {"agree": 1, "disagree": 0}, "mean_difference": 0.357, "mean_absolute_difference_as_percent_of_the_mean_size": 31.9, "mean_absolute_difference_in_changes_between_members_as_percent_of_their_mean_size": 1.7}, "HSE06 against r²SCAN+rVV10": {"on_each_member's_sign": {"agree": 2, "disagree": 0}, "on_each_pair's_order": {"agree": 1, "disagree": 0}, "mean_difference": -0.127, "mean_absolute_difference_as_percent_of_the_mean_size": 11.4, "mean_absolute_difference_in_changes_between_members_as_percent_of_their_mean_size": 0.8}}}, {"quantity": "adsorption energy, in eV", "methods_and_checks": ["Plane-wave PAW in the DFT code. Sites and paths were searched on a learned potential that was corrected to each member's first method, and were converged in every semilocal one, while any hybrid's values are single points. An adsorption energy is from the clean slab and the free atom, and is negative where the atom binds. Against 26 measured adsorption energies of metal atoms, nearly all on metals, r²SCAN+rVV10's median error is 26% (0.53 eV; always guessing the measured median gives 15%), and it binds too strongly in 21. That misses our mark of 10%."], "members": [{"member": "no strain", "r²SCAN+rVV10": -2.802, "rev-vdW-DF2": -3.09, "PBEsol": -3.744, "HSE06+D3(BJ)": -2.744}, {"member": "1.5% of biaxial tension", "note": "Its own record lists a doubt.", "r²SCAN+rVV10": -2.888, "rev-vdW-DF2": -3.17, "PBEsol": -3.819, "HSE06+D3(BJ)": -2.819}, {"member": "3% of biaxial tension", "r²SCAN+rVV10": -2.976, "rev-vdW-DF2": -3.258, "PBEsol": -3.908, "HSE06+D3(BJ)": -2.894}], "agreement": {"margin": 0.02, "all methods": {"on_each_member's_sign": {"agree": 3, "disagree": 0}, "on_each_pair's_order": {"agree": 3, "disagree": 0}}, "rev-vdW-DF2 against r²SCAN+rVV10": {"on_each_member's_sign": {"agree": 3, "disagree": 0}, "on_each_pair's_order": {"agree": 3, "disagree": 0}, "mean_difference": -0.284, "mean_absolute_difference_as_percent_of_the_mean_size": 9.8, "mean_absolute_difference_in_changes_between_members_as_percent_of_their_mean_size": 3.4}, "PBEsol against r²SCAN+rVV10": {"on_each_member's_sign": {"agree": 3, "disagree": 0}, "on_each_pair's_order": {"agree": 3, "disagree": 0}, "mean_difference": -0.935, "mean_absolute_difference_as_percent_of_the_mean_size": 32.4, "mean_absolute_difference_in_changes_between_members_as_percent_of_their_mean_size": 6.3}, "HSE06+D3(BJ) against r²SCAN+rVV10": {"on_each_member's_sign": {"agree": 3, "disagree": 0}, "on_each_pair's_order": {"agree": 3, "disagree": 0}, "mean_difference": 0.0697, "mean_absolute_difference_as_percent_of_the_mean_size": 2.4, "mean_absolute_difference_in_changes_between_members_as_percent_of_their_mean_size": 13.8}}}]}